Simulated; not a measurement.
{"formula": "Sr3Mg7Au4", "space_group": "C2/m", "property": "Bader charges", "method": {"name": "r²SCAN, with Bader's analysis of the density", "program": "our DFT code", "known_error": "In our tests on over 100 crystals, our DFT code's and VASP's mean charges of an element differed by 0.01 e in the median, and by about 0.3 e at most, in perchlorates, where our DFT code's match a calculation with all the electrons."}, "notes": ["Sites are numbered by element in the order of the structure's list, and are given only where an element's atoms differ by 0.05 e or more.", "A Bader charge is not an oxidation state: in a salt it's usually smaller, and in an alloy it also counts how the atoms share the space.", "Our own script averages the atoms' charges, and gives any maximum of the density on a bond between two like atoms of a non-metal or metalloid to those atoms.", "Electrons between the atoms, as in an electride, count as an atom's unless the density has a maximum there.", "The values leave out spin–orbit coupling."], "values": {"mean_charges_e": {"Sr": 1.33, "Mg": 1.13, "Au": -2.97}, "charges_of_unlike_sites_e": {"Sr1": 1.4, "Sr2": 1.29, "Mg1": 0.67, "Mg2": 1.09, "Mg3": 1.37, "Mg4": 1.15, "Au1": -3.04, "Au2": -2.9}, "mean_basin_volumes_Å3": {"Sr": 20.5, "Mg": 12.0, "Au": 49.4}}, "structure": {"cell": {"a": 17.163, "b": 4.523, "c": 10.673, "beta": 124.2}, "sites": [["Sr", "2a", 0, 0, 0], ["Sr", "4i", 0.3073, 0, 0.2939], ["Mg", "2c", 0, 0, 0.5], ["Mg", "4i", 0.1664, 0, 0.4282], ["Mg", "4i", 0.3192, 0, 0.9823], ["Mg", "4i", 0.49, 0, 0.7065], ["Au", "4i", 0.1131, 0, 0.8272], ["Au", "4i", 0.3366, 0, 0.7273]], "relaxed_in": "r²SCAN", "starting_structure": "a calculated one from the Alexandria database"}, "ground_state": {"method": "r²SCAN", "program": "our DFT code", "energy_above_hull_meV_per_atom": 29, "magnetic_order": "none"}, "run_times": {"this_property": ["Our DFT code, r²SCAN single point with Bader charges (14 atoms, 288 k-points): 20 s on 16 vCPUs (AMD EPYC)."]}}